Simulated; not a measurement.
{"formula": "RuO2F", "space_group": "Pnna", "property": "altermagnetism and spin splitting", "method": {"name": "r²SCAN", "program": "dft", "known_error": "Its classing of a given order agreed with a second analysis for all 137 antiferromagnets in our tests, so it is as sure as the calculated order and structure."}, "notes": ["The remaining notes are on the crystal's structure and ground state.", "r²SCAN can choose the wrong magnetic order, or give one to a crystal that really has none."], "caution": "The crystal's structure or ground state is in some doubt; see the notes after the results.", "structure": {"cell": {"a": 5.279, "b": 4.712, "c": 8.574}, "sites": [["Ru", "4c", 0.25, 0, 0.0744], ["O", "8e", 0.0616, 0.2088, 0.9339], ["F", "4d", 0.1146, 0.25, 0.25]], "relaxed_in": "r²SCAN", "starting_structure": "a calculated one from the Alexandria database"}, "values": {"is_altermagnet": false, "largest_spin_moment_within_a_sphere_μB": 1.2, "best_other_order_less_best_altermagnet_meV_per_magnetic_atom": -295}, "ground_state": {"method": "r²SCAN", "program": "dft", "energy_above_hull_meV_per_atom": 67, "magnetic_order": "antiferromagnetic"}, "notes_on_the_results": {"notes": ["In the calculated order, spins are opposed in all of the Ru–Ru pairs at 2.93 Å and in all at 3.82 Å. The real crystal's pattern can be another.", "It isn't an altermagnet, since an inversion takes one spin's atoms to the other's, which makes the two spins' bands the same at every k-point. Of the orders that were searched, the best altermagnet lies 295 meV per Ru higher. That compares the best order of each sort on the structure and k-points of the search's rougher runs, and so leaves out what each gains by relaxing.", "The remaining notes are on the crystal's structure and ground state.", "Without a U, the gap in r²SCAN of a compound with moments on an open d shell can be several times too narrow.", "The ground state leaves out spin–orbit coupling, which is strong on Ru, and can change or remove the moments, and with them the order and any gap."]}}